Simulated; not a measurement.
{"formula": "Rb2PbThSe4", "space_group": "P2/m", "property": "effective masses", "method": {"name": "r²SCAN+rVV10 without spin–orbit coupling or phonons, as the bare bands' conductivity masses, averaged over each edge's carriers at 300 K", "program": "The DFT code and BoltzTraP2 26.3.1", "known_error": "We have no test on the bands of thorium, whose masses depend strongly on the functional."}, "notes": ["A carrier's mass is the harmonic mean over directions.", "The distance to the next band is the least at one k-point, among the states within 0.1 eV of the edge.", "In reality an actinide's 5f bands are much changed by spin–orbit coupling and by correlation, which are left out, so the figures for any edge that is made of them are only a rough guide.", "Coordinates of k are in the reciprocal axes of the conventional cell."], "caution": "The crystal's structure or ground state is in some doubt; see the notes after the results.", "values": {"electron_mass_mₑ": 0.91, "electron_masses_by_direction_mₑ": {"along b": 0.54, "along [101]": 0.75, "at 6° from [10−1]": 7.4}, "electron_density_of_states_mass_mₑ": 1.3, "effective_density_of_conduction_states_at_300_K_per_cm3": 3.6e+19, "conduction_bottom_at": "Γ", "distance_to_the_next_conduction_band_eV": 0.49, "hole_mass_mₑ": 0.78, "hole_masses_by_direction_mₑ": {"at 9° from a": 0.4, "along b": 1.1, "at 9° from the normal to the ab plane": 2.4}, "hole_density_of_states_mass_mₑ": 0.92, "effective_density_of_valence_states_at_300_K_per_cm3": 2.2e+19, "valence_top_at": "zone-boundary point k = (0.5, 0, 0)", "distance_to_the_next_valence_band_eV": 0.49}, "structure": {"cell": {"a": 7.649, "b": 4.393, "c": 8.235, "beta": 107.54}, "sites": [["Rb", "1a", 0, 0, 0], ["Rb", "1e", 0.5, 0.5, 0], ["Pb", "1f", 0, 0.5, 0.5], ["Th", "1g", 0.5, 0, 0.5], ["Se", "2m", 0.2542, 0, 0.7057], ["Se", "2n", 0.2792, 0.5, 0.2973]], "relaxed_in": "r²SCAN+rVV10", "starting_structure": "a calculated one from the Alexandria database"}, "ground_state": {"method": "r²SCAN+rVV10", "program": "dft", "energy_above_hull_meV_per_atom": 0, "magnetic_order": "none"}, "notes_on_the_results": {"notes": ["The remaining notes are on the crystal's structure and ground state.", "Spin–orbit coupling narrows the gap in r²SCAN+rVV10 little, if at all. In our tests on such compounds of Pb, Bi or Po, that gap was typically 20 to 30% narrower than HSE06's, which may itself be too wide."]}, "run_times": {"this_property": ["r²SCAN+rVV10 single point with band energies, 6 runs (8 atoms, 36 k-points): from 5 s (bands at 106 k-points) to 27 s (bands at 320 k-points) on 16 vCPUs, summing to 80 s.", "BoltzTraP2, band interpolation and Boltzmann transport (8 atoms, 3 bands, 689 irreducible k-points): 28 s on 4 vCPUs (AMD EPYC).", "Together these used 23 vCPU-minutes."]}}